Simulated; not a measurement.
{"material": "amorphous SiO₂/largely crystalline HfO₂ with an oxide layer of 75% Ca and 25% Zr", "family": "dipole layers between amorphous silica and largely crystalline hafnia", "design": {"dopant": "Ca", "codopant": "Zr", "share": 25}, "added_cations_1e14_per_cm2": {"Ca": 5.44, "Zr": 1.81}, "method": "Learned potentials made this structure. NEP89 quenched the two films, and PET-MAD relaxed them, and then, with every mass set to 25 u, melted the middle of the stack at 5000 K, held it at 3200 K for 4.5 ps, cooled it to 1400 K in 9 ps and then to 100 K, and relaxed it. r²SCAN at 500 eV (PAW, Γ point, dipole correction) then relaxed it for up to 12 steps, towards 0.12 eV/Å. Atoms tagged 0 stayed where the potentials put them, and those tagged 2 moved as one body. The undoped stacks' and crystalline oxides' values were calculated beforehand in the DFT code, with the same PAW files. A threshold shift is the vacuum step of a blank, which is the same stack with a layer of HfO₂, less this stack's.", "check_against_measurements": "This method missed its check: for six elements, differences between mean shifts were 0.32 V off, where 0.25 was allowed and predicting no change gives 0.44. That supports a large change's direction, and not its size. The other quantities are unchecked. No measured shift was compared for Ca. No measured shift was compared for Zr.", "limits": "There is no silicon channel, gate metal or fixed charge, and the layer was put at the interface by hand. The potentials have no explicit long-range electrostatics. PET-MAD's energies favour large dipoles more than r²SCAN's do, so it probably exaggerates differences between layers. The slab's free faces can set its gap. The melt's height is fixed by an assumed volume for each oxide, which the added thickness mostly repeats.", "note": "This is one small glass. Its step scatters from glass to glass by 0.6 to 1.2 V, depending on the layer, so only the mean of many is a prediction. A state's shares are as the DFT code divides it among the atoms, and another division would give other shares.", "zero_of_the_shifts": "The blank only adds HfO₂ to HfO₂, which should shift nothing, yet its vacuum step lies 0.26 ± 0.05 V from that of the stack with no layer, for an unknown cause. So the zero of these shifts is unsure by about that much, and those from the blank were mostly more negative than the measured ones.", "threshold_shift_of_all_cells_V": {"mean": -0.646, "standard_error": 0.07, "cells": 127, "mean_from_the_stack_with_no_layer": -0.382}, "r2SCAN": {"vacuum_step_hafnia_less_silica_eV": 1.065, "slab_gap_eV": 4.008, "highest_filled_state_shares": {"Si": 0.0, "O": 0.95, "Hf": 0.05, "Ca": 0.0, "Zr": 0.0}, "lowest_empty_state_shares": {"Si": 0.16, "O": 0.6, "Hf": 0.05, "Ca": 0.18, "Zr": 0.02}, "threshold_shift_V": -1.462, "largest_force_left_eV_per_angstrom": 0.535, "dopants": {"Ca": {"effective_coordination_number": 5.12, "oxygen_bond_angstrom": 2.374, "share_of_its_oxygens_on_Si": 0.59, "share_of_its_oxygens_on_Hf": 0.63}, "Zr": {"effective_coordination_number": 5.93, "oxygen_bond_angstrom": 2.104, "share_of_its_oxygens_on_Si": 0.5, "share_of_its_oxygens_on_Hf": 0.5}}, "Si_O_Si_bridges": 41, "oxygens_on_one_Si": 15, "O_O_bonds": 0}, "structure_from_the_learned_potentials": {"cell_angstrom": [10.5, 10.5, 30.0], "elements": "Si O O Si Si Si Si O O Si Si O Si O O O O O O Si O O Si O O O O Si O Si O Si O O O O O O Si O O O Si O Si O Si Si O Si O Si Si O O Si O O O O O O O Si O Si O O O O O O O O O O Hf O O O O O O Hf Hf O Hf Hf Hf Hf O Hf O O Hf Hf Hf O O O O O O Hf Hf O O O O O O O Hf O O Hf O O O O O Hf O Hf O O O O O O O Hf O Hf O Hf Hf O O O Hf O Hf Hf O Ca O O Ca Ca O O O O O Ca Zr Zr Ca O Ca O", "tags": "111001111100101010001101100110101000101010111000011100101001101101110101111211211211111112111211211121221121112122111221211122121221121121112211111111111111111111", "positions_angstrom": [[10.132, 0.308, 13.598], [0.78, 3.26, 11.53], [6.474, 0.092, 15.17], [3.596, 3.694, 6.81], [5.059, 10.08, 8.63], [3.905, 3.064, 14.231], [2.683, 8.427, 16.217], [0.144, 9.626, 12.548], [10.139, 5.214, 11.966], [3.458, 5.92, 11.323], [6.963, 6.134, 8.397], [6.933, 4.547, 8.688], [0.854, 10.069, 11.149], [4.485, 0.013, 5.419], [5.192, 4.079, 13.884], [4.47, 0.942, 7.933], [1.722, 0.84, 11.667], [0.477, 1.61, 8.077], [4.698, 9.013, 7.482], [1.615, 8.083, 7.268], [2.497, 9.074, 17.679], [10.241, 5.719, 9.538], [4.222, 6.594, 6.763], [8.264, 5.174, 13.598], [8.147, 3.373, 11.033], [10.227, 4.294, 7.419], [6.672, 10.283, 8.796], [3.576, 8.847, 11.068], [3.0, 2.808, 12.899], [5.058, 1.201, 6.416], [8.52, 7.242, 11.871], [3.952, 9.093, 6.018], [10.191, 10.422, 10.004], [4.401, 7.62, 5.482], [2.312, 8.982, 6.059], [0.42, 6.954, 7.196], [4.389, 4.732, 10.755], [8.428, 6.353, 7.694], [4.368, 3.38, 9.864], [5.656, 6.439, 7.505], [1.92, 5.671, 11.041], [4.059, 3.789, 8.357], [2.161, 2.395, 11.588], [3.26, 2.36, 10.416], [7.289, 3.302, 9.688], [4.502, 2.638, 5.966], [7.608, 0.792, 7.897], [0.862, 3.185, 7.894], [8.03, 2.126, 8.769], [6.98, 7.393, 11.372], [3.985, 1.758, 17.709], [0.659, 4.755, 10.562], [9.959, 5.845, 7.935], [2.048, 3.235, 6.794], [6.695, 8.945, 11.727], [10.395, 0.1, 8.33], [6.873, 6.988, 9.795], [1.39, 3.783, 9.32], [3.802, 5.15, 6.161], [4.405, 9.806, 10.044], [1.962, 9.001, 10.698], [8.996, 0.065, 7.468], [6.44, 2.395, 16.739], [5.166, 5.726, 13.554], [0.916, 9.347, 8.069], [9.255, 6.244, 12.887], [5.819, 2.651, 10.051], [3.912, 9.178, 12.583], [6.688, 1.162, 6.581], [2.924, 6.83, 16.201], [2.917, 7.122, 7.677], [6.055, 6.399, 12.328], [1.406, 8.722, 15.234], [3.846, 2.38, 20.529], [10.06, 9.384, 17.413], [6.737, 0.264, 24.581], [7.33, 2.806, 18.57], [0.854, 1.091, 14.328], [8.667, 6.04, 22.941], [3.936, 7.316, 10.68], [10.303, 5.776, 19.585], [9.931, 4.0, 22.199], [5.563, 6.491, 14.89], [10.077, 0.68, 18.32], [9.723, 8.231, 15.678], [6.347, 3.968, 19.873], [2.646, 1.565, 19.11], [5.508, 5.905, 19.766], [0.16, 2.378, 21.251], [5.265, 5.841, 23.45], [9.099, 9.927, 19.852], [5.644, 2.253, 21.485], [4.006, 9.324, 15.624], [3.578, 9.432, 23.409], [7.023, 9.959, 19.578], [10.325, 5.967, 21.662], [7.604, 7.619, 22.234], [3.343, 10.385, 20.266], [7.693, 7.942, 15.738], [1.378, 1.417, 17.532], [6.65, 4.842, 24.424], [4.625, 7.508, 18.681], [0.37, 7.541, 22.704], [5.497, 9.883, 23.39], [3.039, 8.531, 19.522], [6.522, 8.459, 20.732], [7.411, 2.707, 22.491], [6.231, 6.064, 21.669], [6.362, 1.418, 19.706], [3.612, 7.549, 21.159], [1.989, 2.504, 22.325], [0.994, 8.33, 19.931], [2.742, 0.575, 22.153], [6.063, 7.911, 23.561], [8.072, 0.8, 17.896], [9.788, 7.802, 18.81], [6.041, 5.74, 17.673], [6.383, 0.296, 21.773], [4.623, 4.127, 22.427], [9.773, 2.051, 16.583], [3.511, 6.572, 23.952], [2.957, 4.132, 21.301], [1.161, 4.292, 17.002], [1.031, 2.636, 15.776], [8.546, 9.298, 22.852], [9.89, 0.832, 22.296], [5.808, 9.726, 17.848], [8.902, 2.428, 24.53], [3.753, 5.048, 19.647], [1.838, 5.666, 21.918], [4.458, 1.318, 22.977], [10.284, 4.229, 18.397], [7.735, 7.989, 18.489], [8.179, 0.956, 23.411], [10.092, 6.831, 17.054], [10.197, 9.314, 21.59], [8.304, 4.083, 23.625], [1.454, 3.343, 19.794], [0.893, 0.756, 20.095], [8.47, 4.265, 17.633], [2.461, 7.699, 22.708], [1.456, 9.63, 22.457], [6.288, 7.714, 17.217], [5.004, 0.577, 16.504], [0.198, 3.779, 14.354], [7.793, 0.301, 11.121], [8.034, 2.764, 14.46], [4.177, 1.57, 14.789], [7.27, 4.7, 15.68], [5.846, 8.753, 13.972], [10.121, 6.994, 14.028], [3.617, 5.948, 12.979], [9.406, 2.58, 19.469], [9.15, 7.549, 20.843], [2.945, 3.806, 15.304], [2.705, 10.355, 13.958], [7.974, 1.283, 15.756], [9.247, 3.41, 12.946], [1.51, 5.753, 14.748], [9.252, 1.261, 12.616], [3.58, 5.025, 17.292], [9.208, 10.152, 14.747]]}, "structure_after_r2SCAN": {"cell_angstrom": [10.5, 10.5, 30.0], "elements": "Si O O Si Si Si Si O O Si Si O Si O O O O O O Si O O Si O O O O Si O Si O Si O O O O O O Si O O O Si O Si O Si Si O Si O Si Si O O Si O O O O O O O Si O Si O O O O O O O O O O Hf O O O O O O Hf Hf O Hf Hf Hf Hf O Hf O O Hf Hf Hf O O O O O O Hf Hf O O O O O O O Hf O O Hf O O O O O Hf O Hf O O O O O O O Hf O Hf O Hf Hf O O O Hf O Hf Hf O Ca O O Ca Ca O O O O O Ca Zr Zr Ca O Ca O", "tags": "111001111100101010001101100110101000101010111000011100101001101101110101111211211211111112111211211121221121112122111221211122121221121121112211111111111111111111", "positions_angstrom": [[10.08, 0.264, 13.474], [0.716, 3.204, 11.469], [6.371, 0.05, 14.908], [3.596, 3.694, 6.81], [5.059, 10.08, 8.63], [3.82, 3.05, 14.158], [2.494, 8.587, 16.236], [0.146, 9.572, 12.481], [10.128, 5.182, 11.925], [3.439, 5.889, 11.28], [6.963, 6.134, 8.397], [6.933, 4.547, 8.688], [0.842, 10.031, 11.09], [4.485, 0.013, 5.419], [5.118, 4.09, 13.869], [4.47, 0.942, 7.933], [1.72, 0.798, 11.604], [0.477, 1.61, 8.077], [4.698, 9.013, 7.482], [1.615, 8.083, 7.268], [2.541, 9.405, 17.68], [10.218, 5.709, 9.53], [4.222, 6.594, 6.763], [8.258, 5.168, 13.555], [8.09, 3.372, 11.025], [10.227, 4.294, 7.419], [6.672, 10.283, 8.796], [3.538, 8.791, 10.996], [2.942, 2.885, 12.798], [5.058, 1.201, 6.416], [8.49, 7.198, 11.781], [3.952, 9.093, 6.018], [10.187, 10.415, 9.971], [4.401, 7.62, 5.482], [2.312, 8.982, 6.059], [0.42, 6.954, 7.196], [4.402, 4.697, 10.751], [8.428, 6.353, 7.694], [4.354, 3.349, 9.859], [5.656, 6.439, 7.505], [1.912, 5.645, 10.969], [4.059, 3.789, 8.357], [2.115, 2.368, 11.525], [3.24, 2.318, 10.364], [7.269, 3.297, 9.669], [4.502, 2.638, 5.966], [7.608, 0.792, 7.897], [0.862, 3.185, 7.894], [8.03, 2.126, 8.769], [6.946, 7.402, 11.359], [3.817, 1.588, 17.45], [0.63, 4.737, 10.555], [9.959, 5.845, 7.935], [2.048, 3.235, 6.794], [6.667, 8.959, 11.662], [10.395, 0.1, 8.33], [6.811, 6.963, 9.793], [1.39, 3.783, 9.32], [3.802, 5.15, 6.161], [4.382, 9.794, 10.023], [1.936, 8.954, 10.614], [8.996, 0.065, 7.468], [6.332, 2.218, 16.585], [5.061, 5.736, 13.564], [0.916, 9.347, 8.069], [9.235, 6.225, 12.81], [5.807, 2.606, 10.018], [3.864, 9.118, 12.506], [6.688, 1.162, 6.581], [2.513, 6.997, 16.578], [2.917, 7.122, 7.677], [6.032, 6.495, 12.432], [1.263, 8.855, 15.226], [3.562, 1.896, 20.275], [9.962, 9.112, 17.288], [6.516, -0.144, 24.342], [7.184, 2.531, 18.461], [0.793, 1.061, 14.189], [8.446, 5.633, 22.702], [3.925, 7.271, 10.596], [10.096, 5.454, 19.323], [9.71, 3.592, 21.961], [5.279, 6.509, 14.95], [9.894, 0.413, 18.173], [9.489, 8.205, 15.51], [6.148, 3.698, 19.664], [2.59, 0.879, 18.779], [5.38, 5.656, 19.581], [-0.007, 1.992, 21.082], [5.044, 5.433, 23.212], [8.897, 9.617, 19.658], [5.384, 1.873, 21.289], [3.861, 9.266, 15.507], [3.356, 9.024, 23.17], [6.835, 9.611, 19.369], [10.107, 5.561, 21.425], [7.383, 7.211, 21.996], [3.233, 9.841, 20.143], [7.501, 7.897, 15.464], [1.164, 1.286, 17.423], [6.428, 4.434, 24.186], [4.455, 7.201, 18.407], [0.148, 7.134, 22.466], [5.276, 9.475, 23.152], [2.84, 8.08, 19.29], [6.307, 7.99, 20.411], [7.19, 2.299, 22.253], [6.048, 5.657, 21.468], [6.172, 1.09, 19.491], [3.419, 7.149, 20.914], [1.768, 2.096, 22.087], [0.811, 7.95, 19.605], [2.52, 0.168, 21.915], [5.842, 7.503, 23.322], [7.926, 0.506, 17.626], [9.583, 7.43, 18.566], [5.953, 5.523, 17.478], [6.162, -0.112, 21.535], [4.402, 3.72, 22.189], [9.658, 1.957, 16.436], [3.29, 6.164, 23.714], [2.728, 3.742, 20.999], [1.036, 4.161, 16.922], [0.978, 2.503, 15.702], [8.325, 8.89, 22.614], [9.669, 0.424, 22.057], [5.636, 9.488, 17.619], [8.681, 2.02, 24.292], [3.618, 4.754, 19.452], [1.617, 5.259, 21.68], [4.236, 0.91, 22.739], [10.179, 3.803, 18.299], [7.585, 7.772, 18.182], [7.958, 0.548, 23.173], [9.873, 6.617, 16.693], [9.97, 8.932, 21.382], [8.082, 3.675, 23.387], [1.148, 3.103, 19.686], [0.774, 0.405, 19.887], [8.323, 3.997, 17.584], [2.24, 7.291, 22.47], [1.235, 9.223, 22.218], [6.068, 7.495, 16.957], [4.955, 0.479, 16.322], [0.096, 3.714, 14.351], [7.525, 0.455, 11.198], [7.932, 2.711, 14.317], [4.085, 1.521, 14.615], [7.252, 4.527, 15.658], [5.761, 8.686, 13.844], [10.096, 7.034, 13.902], [3.578, 5.962, 12.911], [9.18, 2.173, 19.321], [8.936, 7.179, 20.595], [2.858, 3.744, 15.255], [2.605, 10.267, 13.845], [7.889, 1.178, 15.58], [9.222, 3.381, 12.908], [1.015, 5.722, 15.229], [9.21, 1.224, 12.5], [3.46, 4.978, 17.185], [9.121, 10.123, 14.603]]}, "run_times": ["melt and quench of 2 cells with the learned potential PET-MAD, 64 runs (162 atoms): 1,955 to 5,903 s each on 4 vCPUs (AMD EPYC, Intel Xeon).", "r²SCAN relaxation, 127 runs (162 atoms): 81 to 926 s each on 16 vCPUs (AMD EPYC, Intel Xeon).", "HSE06 single point, 4 runs (162 atoms): 489 to 983 s each on 16 vCPUs (AMD EPYC, Intel Xeon)."]}